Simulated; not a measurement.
{"fragment": "C2", "formula": "C2", "face": "CoSi₂(111)", "about": "Part of a network of reactions for the thermal atomic layer deposition of CoSi2 on itself. The slab was cut from the crystal at rev-vdW-DF2's lattice (a = 5.349 Å), and is 10.7 Å thick, with its lowest 50% of atoms held and Si outermost. In rev-vdW-DF2 it had the lowest surface energy of 18 endings of 9 low-index faces that aren't polar, each in its smallest cell, at chemical potentials midway between those of the film's equilibria with its two neighbouring solids. In rev-vdW-DF2's tests of this slab with Cl, CO and an adatom, a finer k-mesh than the energies' moved an energy of adsorption by up to 0.02 eV (1.6%), a wider cell (where the site was the same) by 0.01 eV (1.2%), and more held layers by 0.09 eV (7.5%), where the percentages are of those energies' mean size.", "method": "Plane-wave PAW DFT. rev-vdW-DF2 made the structures and vibrations, from starts that learned potentials proposed, and r²SCAN+rVV10, optB88-vdW and RPBE are single points on those structures. optB88-vdW is close kin to rev-vdW-DF2, so their agreement shows little, and RPBE has no dispersion, so it binds large fragments too weakly. A star marks what is adsorbed. Each fragment is alone in its cell on a clean face, where a film that grows is crowded and rough. Energies are electronic, with no zero-point energy unless they say so. The slab is Co36Si72, with its lowest 54 atoms held, in a cell of 1.12 nm² by 25 Å, with a dipole correction. Its k-mesh is 2×2 shifted for structures and 3×3 shifted for energies, which are extrapolated from a Gaussian smearing of 0.2 eV. Each energy had a search for lower electronic states. rev-vdW-DF2's also tested for a magnet, and the other methods have spin only where it found one. Free molecules and solids were relaxed in rev-vdW-DF2 too, in cells and meshes of their own, and each method has one cutoff for them and the slab. Atoms count as bonded within 1.22 times the sum of their covalent radii plus 0.1 Å, and hollows of different stacking aren't told apart. Wavenumbers are with the slab held still, so by the reduced mass the stretch of a bond to one of its atoms is too low, by up to about half where that atom is much the lighter.", "search": "The learned potential PET-MAD relaxed 40 starts, which were made by docking it at random sites. It then tried 16 changes to the lowest. Another learned potential relaxed 48 more starts. DFT relaxed 2 of the proposed structures.", "known_errors": ["Against 9 binding energies of H, O and small molecules on Ru, Rh and Ir, derived from measurements, the mean absolute error was 0.33 eV (29% of the mean size) in rev-vdW-DF2, 0.49 (43%) in r²SCAN+rVV10, 0.33 (29%) in optB88-vdW and 0.29 (25%) in RPBE. In rev-vdW-DF2, all of them were too strong. RPBE's error is mostly that of NH₃ and two alkanes, which it binds too weakly or not at all. In rev-vdW-DF2, 7 differences between them of over 0.2 eV (0.61 on average) were 25% off, and 100% had the right sign. So rev-vdW-DF2 missed our pass mark (0.2 eV and 25%, with differences under 50% off and 85% right in sign). Trends between faces are barely tested. No measured case had a halogen, a precursor or a large ligand, or was on Mo or a compound.", "No measured case had B, Si, P, a bare cluster or a C–C scission, and the error in an energy of formation grows with each atom.", "A random 75 early fragments were searched again, about three times as hard and from another seed. In rev-vdW-DF2 that found a state over 0.1 eV lower (3% of a mean formation energy) in 6 of them, by at most 0.8 eV. The larger ones among them had had about 50 to 65 starts on PET-MAD, where later ones have 112."], "formation_energy_eV": {"reaction": "2 CH4(g) → C2* + 4 H2(g)", "rev-vdW-DF2": 4.11, "r²SCAN+rVV10": 4.39, "optB88-vdW": 4.05, "RPBE": 4.62, "range": "0.57 eV, 13% of their mean size (0.34 eV without RPBE)", "signs": "agree"}, "formation_energy_per_atom_eV": {"rev-vdW-DF2": 2.06, "r²SCAN+rVV10": 2.2, "optB88-vdW": 2.02, "RPBE": 2.31}, "in_rev-vdW-DF2": {"bonded": "C to 1 Co and 1 Si (×2)", "bonds_to_the_slab_Å": {"C1–Si(s)": [1.83], "C1–Co(s)": [2.11], "C2–Si(s)": [1.83], "C2–Co(s)": [2.11]}, "own_bonds_Å": {"C1–C2": 1.28}, "bader_charge_e": -1.67, "bader_charges_e": {"C1": -0.83, "C2": -0.83}, "work_function_eV": {"clean": 5.15, "with_it": 5.24}, "d_band_centre_of_the_bonded_atoms_when_clean_eV": -1.26, "largest_move_of_a_slab_atom_Å": 0.23, "wavenumbers_cm-1": "241 294 373 441 583 1737", "poses_and_their_eV_above_it_on_the_structures_mesh": [["C to 1 Co and 1 Si (×2)", 0.0], ["C to 2 Co and 2 Si (×2)", 0.52]], "structure_Å": "C1 0.00 0.00 1.29; C2 1.28 0.00 1.29; Co(s) 0.64 0.70 -0.60; Si(s) -1.39 -0.45 0.18; Si(s) 2.67 -0.44 0.17"}, "run_times": ["a search for a fragment's poses with the learned potential PET-MAD (110 atoms): 167 s on 16 vCPUs (AMD EPYC).", "relaxations with a learned potential, and not DFT (110 atoms): 7 s on one shared H100.", "rev-vdW-DF2 relaxation of a slab, 3 runs (108 to 110 atoms): 32 to 129 s each on 16 vCPUs (AMD EPYC).", "rev-vdW-DF2 single point on a slab, with a search for lower electronic states, 3 runs (108 to 110 atoms): 21 to 356 s each on 16 vCPUs (AMD EPYC).", "r²SCAN+rVV10 single point on a slab, with a search for lower electronic states, 2 runs (108 to 110 atoms): 135 to 196 s each on 16 vCPUs (AMD EPYC).", "optB88-vdW single point on a slab, with a search for lower electronic states, 2 runs (108 to 110 atoms): 38 to 65 s each on 16 vCPUs (AMD EPYC).", "RPBE single point on a slab, with a search for lower electronic states, 2 runs (108 to 110 atoms): 31 to 58 s each on 16 vCPUs (AMD EPYC).", "rev-vdW-DF2 force constants of an adsorbate by finite differences in the DFT code (110 atoms): 262 s on 16 vCPUs (AMD EPYC)."]}